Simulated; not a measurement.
{"formula": "Y2S3", "space_group": "P2_1/m", "property": "band gap under pressure", "method": {"name": "r²SCAN, from cells of slightly less and more volume with the shape and atoms relaxed, at 0 K", "program": "dft", "known_error": "In our tests of r²SCAN on nine mostly stiff crystals without moments, the gap's dE/d ln V was on average 1.0 eV from the measured one and its dE/dP 7 meV per GPa, though a soft crystal's error per GPa can be many times that."}, "notes": ["The remaining notes are on the crystal's structure and ground state.", "A crystal with this formula and space group has been made, but this one began from another, predicted structure, and needn't have the same arrangement of atoms.", "The gap in r²SCAN is typically 20 to 30% too narrow, by our tests."], "caution": "The crystal's structure or ground state is in some doubt; see the notes after the results.", "structure": {"cell": {"a": 11.019, "b": 3.946, "c": 11.288, "beta": 108.66}, "sites": [["Y", "2e", 0.0441, 0.25, 0.1899], ["Y", "2e", 0.1612, 0.25, 0.5838], ["Y", "2e", 0.4327, 0.25, 0.3315], ["Y", "2e", 0.6826, 0.25, 0.0036], ["S", "2e", 0.1106, 0.25, 0.9622], ["S", "2e", 0.3984, 0.25, 0.5634], ["S", "2e", 0.477, 0.25, 0.1128], ["S", "2e", 0.7452, 0.25, 0.7768], ["S", "2e", 0.8094, 0.25, 0.2509], ["S", "2e", 0.9185, 0.25, 0.5982]], "relaxed_in": "r²SCAN", "starting_structure": "a guess, made by putting other elements into another crystal's structure, and relaxing or resizing it with learned potentials"}, "values": {"gap_slope_with_pressure_meV_per_GPa": -38.4, "gap_slope_with_log_volume_eV": 2.89, "least_direct_gap_slope_with_log_volume_eV": 2.89, "hydrostatic_bulk_modulus_GPa": 75.3}, "ground_state": {"method": "r²SCAN", "program": "dft", "energy_above_hull_meV_per_atom": 16, "band_gap_eV": 1.5, "magnetic_order": "none"}, "notes_on_the_results": {"notes": ["With 2% less and more volume (steps of 0.02 in ln V), and the shape and atoms relaxed, the pressure changes by +1.58 and −1.44 GPa, which is a bulk modulus of 75.3 GPa. Each 1% of volume changes a by 0.36%, b by 0.38% and c by 0.26%, and the angles too.", "The r²SCAN gap changes by −59 meV when squeezed and by +56 meV when stretched, so dE/d ln V is 2.89 eV and dE/dP is −38.4 meV per GPa.", "The gap stays direct, so the least direct gap has nearly the same slope.", "The remaining notes are on the crystal's structure and ground state.", "The crystal lies 16 meV per atom above another structure of this formula, one built by analogy with a form of Tm₂S₃, in space group Ia-3."]}, "run_times": {"this_property": ["r²SCAN relaxation in a fixed cell, 7 runs (20 atoms, 90 k-points): from 14 s (1 step) to 40 s (4 steps) on 16 vCPUs (Intel Xeon), summing to 2.8 min.", "r²SCAN single point with band energies, 3 runs (20 atoms, bands at 32 k-points): from 10 s (20 k-points) to 20 s (24 k-points) on 16 vCPUs (Intel Xeon), summing to 42 s.", "Together these used 56 vCPU-minutes."]}}